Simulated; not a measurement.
{"formula": "LaC", "space_group": "C2/m", "property": "one free layer's structure and bands, and the energy to peel it off the crystal", "method": {"name": "r²SCAN+rVV10", "program": "dft", "known_error": "Layers with moments or a Hubbard U are all but untested against measurement, and in our tests of r²SCAN+rVV10 on others its exfoliation energies lay within the wide scatter of measurements for three crystals and 35% under the one measurement for a fourth, and of gapless layers only graphene has been compared, whose work function it put 0.3 eV too low."}, "notes": ["The layer's values leave out spin–orbit coupling.", "r²SCAN can give a metal moments that the real one lacks, so the layer's may be false, and so may the bands that it has with them.", "The layer was relaxed with about 14 Å of vacuum between its images, keeping its symmetry, and wasn't tested for distortions or unstable vibrations. Its cell is converged to about 0.3% by its stress, with any steps made between relaxations in fixed cells.", "The space group and the ground state are the bulk crystal's, as are the sizes of the errors in the later notes, though their warnings about the method hold for the layer too."], "caution": "Some of these results are doubtful; see the notes after them.", "structure": {"free_layer": {"layer_group_in_its_standard_setting": "c2/m11", "cell": {"a": 3.771, "b": 4.347, "gamma": 115.7}, "columns": ["element", "x", "y", "height_Å"], "atoms": [["La", 0.1439, 0.2878, -1.395], ["La", 0.8561, 0.7122, 1.395], ["C", 0.4233, 0.8467, -0.334], ["C", 0.5767, 0.1533, 0.334]], "relaxed_in": "r²SCAN+rVV10"}, "bulk_crystal": {"cell": {"a": 7.834, "b": 3.771, "c": 6.733, "beta": 94.7}, "sites": [["La", "4i", 0.1303, 0, 0.2828], ["C", "4i", 0.4207, 0, 0.4532]], "relaxed_in": "r²SCAN+rVV10", "starting_structure": "a calculated one from the Alexandria database"}}, "values": {"exfoliation_energy_meV_per_Å2": 66.0, "exfoliation_energy_meV_per_atom": 244, "layer_band_gap_eV": 0.0, "layer_states_at_fermi_level_per_eV_per_atom": 0.5, "layer_work_function_eV": 3.19, "layer_magnetic_order": "ferromagnetic", "layer_net_moment_μB_per_formula_unit": 0.55, "layer_thickness_between_outermost_nuclei_Å": 2.79, "layer_strain_when_freed_percent": 0.0, "layer_spacing_in_the_crystal_Å": 6.71, "shortest_contact_between_layers_Å": 4.17}, "ground_state": {"method": "r²SCAN+rVV10", "program": "dft", "energy_above_hull_meV_per_atom": 7, "magnetic_order": "none"}, "notes_on_the_results": {"notes": ["Those differ slightly, which adds to the error of any difference between the runs, and can by itself fail a check.", "Unlike the crystal, the free layer has moments, from a start with parallel spins, which alone was tried.", "The shortest contact between the crystal's layers is La–La, which may be partly a chemical bond, unlike those in the van der Waals crystals of our tests."]}, "run_times": {"this_property": ["r²SCAN+rVV10 single point, 6 runs (4 atoms, 2,250 k-points): 12 to 23 s each on 16 vCPUs (AMD EPYC), summing to 1.8 min.", "r²SCAN+rVV10 single point (4 atoms, 225 k-points, cell with vacuum): 29 s on 4 vCPUs (AMD EPYC).", "r²SCAN+rVV10 single point, 3 runs (4 atoms, 225 k-points, spin-polarised, cell with vacuum): 37 to 44 s each on 16 vCPUs, summing to 2.0 min.", "r²SCAN+rVV10 relaxation in a fixed cell, 3 runs (4 atoms, 225 k-points, spin-polarised, cell with vacuum): from 75 s (3 steps) to 1.9 min (6 steps) on 16 vCPUs (AMD EPYC), summing to 4.7 min.", "r²SCAN+rVV10 single point with band energies (4 atoms, 225 k-points, bands at 250 k-points, spin-polarised, cell with vacuum): 56 s on 16 vCPUs (AMD EPYC).", "Together these used 2.5 vCPU-hours."]}}